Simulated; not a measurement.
{"formula": "Cs2Li2CoO4", "space_group": "P-1", "property": "magnetic ground state among collinear orders", "method": {"name": "r²SCAN+U (U = 2.3 eV on Co)", "program": "dft", "known_error": "On oxides and halides with a U in our tests, it told rightly whether a magnet has a net moment or is an antiferromagnet in 158 of 184, missed measured ordered moments by 0.3 μB on average, and gave an order to 10 of 11 that really have none. Its competing phases and elements may have used any of our builds. Put on one zero, their energies agreed within 0.13 meV per atom in nine of ten, but about one magnetic run in fifty ended in another state."}, "notes": ["The moments are spins alone, and a site's is that within a sphere whose radius is about 0.4 of its atom's shortest bond.", "A label such as O1 counts that element's sites, in the structure's order.", "In our tests on oxides, the gap in r²SCAN with a U missed measured ones by 0.5 eV on average, and was about as often too wide as too narrow."], "caution": "Some of these results are doubtful; see the notes after them.", "structure": {"cell": {"a": 5.716, "b": 5.846, "c": 9.289, "alpha": 84.14, "beta": 74.86, "gamma": 87.01}, "sites": [["Cs", "2i", 0.0117, 0.149, 0.2865], ["Cs", "2i", 0.2815, 0.7232, 0.0216], ["Li", "2i", 0.1985, 0.5878, 0.4216], ["Li", "2i", 0.4211, 0.1856, 0.4458], ["Co", "2i", 0.3631, 0.318, 0.7088], ["O", "2i", 0.1372, 0.3572, 0.5997], ["O", "2i", 0.2401, 0.202, 0.8947], ["O", "2i", 0.3978, 0.8629, 0.4026], ["O", "2i", 0.476, 0.4266, 0.2874]], "relaxed_in": "r²SCAN+U (U = 2.3 eV on Co)", "starting_structure": "a calculated one from the Open Quantum Materials Database"}, "values": {"magnetic_order": "antiferromagnetic", "kind_of_order_is_decided_in_this_method": false, "net_moment_μB_per_formula_unit": 0.0, "site_moments_μB": {"Co": [2.95, -2.95], "O1": [0.32, -0.32], "O2": [0.46, -0.46], "O3": [0.33, -0.33], "O4": [0.38, -0.38]}, "list_of_orders": [{"order": "the ground state's order (spins opposed in all of the Co–Co pairs at 4.19 Å, all at 5.52 Å and all at 6.38 Å)", "energy_meV_per_magnetic_atom": -5.6}, {"order": "spins opposed in all of the Co–Co pairs at 4.19 Å, all at 5.52 Å and none at 6.38 Å", "energy_meV_per_magnetic_atom": -5.5}, {"order": "spins opposed in none of the Co–Co pairs at 4.19 Å, all at 5.52 Å and all at 6.38 Å", "energy_meV_per_magnetic_atom": -5.4}, {"order": "spins opposed in none of the Co–Co pairs at 4.19 Å, all at 5.52 Å and none at 6.38 Å", "energy_meV_per_magnetic_atom": -5.1}, {"order": "parallel spins", "energy_meV_per_magnetic_atom": 0}]}, "ground_state": {"method": "r²SCAN+U", "program": "dft", "energy_above_hull_meV_per_atom": 3}, "notes_on_the_results": {"notes": ["By their coarse meshes of k-points, the list's energies can be several meV off.", "Spins are opposed in all of the Co–Co pairs at 4.19 Å and in all at 5.52 Å. The spins form alternating (001) layers, 3.7 to 5.2 Å apart.", "This is the lowest state found from 17 collinear starts. The list's distances and energies, per Co, are from rougher runs with fewer k-points, on the structure relaxed from parallel spins. With the full k-points, and relaxed only where that promised a gain, this state lies 5.6 meV per Co below parallel spins. Relaxing this order promised next to no gain, so its structure is the one to which the parallel start relaxed. The list leaves out further states, from −4.7 up."]}}